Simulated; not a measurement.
{"formula": "YbO(OH)", "space_group": "Pnma", "property": "band gap", "method": {"name": "HSE06, without phonons or spin–orbit coupling", "program": "dft", "known_error": "We have no test on such magnets, and in our tests on 44 magnetic insulators of 3d metals HSE06 missed the measured gap by 0.7 eV on average."}, "notes": ["The least direct gap is taken within one spin.", "HSE06's band edges were sought on its k-mesh, at points where the ground state's bands lie at or near their edges, and where its own levels pointed to a narrower gap. So a place that symmetry doesn't fix is usually taken from those bands, and is only rough.", "Spin–orbit coupling, which is left out, splits a partly filled f shell, and may change this gap markedly.", "Coordinates of k are in the reciprocal axes of the conventional cell.", "The remaining notes are on the crystal's structure and ground state.", "r²SCAN binds trivalent Yb too weakly, by about 0.6 eV for each Yb atom beyond its usual error, and divalent YbCl₂ by 0.4, in our tests against measurement. It also puts Yb's filled 4f levels too high, which narrows the gap of a compound of divalent Yb or closes it.", "r²SCAN can choose the wrong magnetic order, or give one to a crystal that really has none."], "caution": "The crystal's structure or ground state is in some doubt; see the notes after the results.", "values": {"band_gap_eV": 5.06, "gap_type": "between opposite spins", "valence_top_at": "Γ", "conduction_bottom_at": "Γ", "least_direct_gap_eV": 5.2, "least_direct_gap_at": "near k = (0, 0, 0.33)", "band_gap_with_spin_orbit_eV": null}, "structure": {"cell": {"a": 10.798, "b": 3.439, "c": 4.956}, "sites": [["Yb", "4c", 0.1442, 0.25, 0.0946], ["O", "4c", 0.3087, 0.25, 0.8404], ["O", "4c", 0.4338, 0.25, 0.3243], ["H", "4c", 0.4017, 0.25, 0.1379]], "relaxed_in": "r²SCAN", "starting_structure": "a guess, made by putting other elements into another crystal's structure, and relaxing or resizing it with learned potentials"}, "ground_state": {"method": "r²SCAN", "program": "dft", "energy_above_hull_meV_per_atom": 27, "band_gap_eV": 0.66, "band_gap_with_spin_orbit_eV": 0.5, "magnetic_order": "ferromagnetic", "kind_of_order_is_decided_in_this_method": false}, "notes_on_the_results": {"notes": ["The valence top is in the majority spin, and the conduction bottom in the other.", "HSE06 with spin–orbit coupling isn't set up here for magnets. The change that the coupling makes in r²SCAN would leave a gap of 4.90 eV, but what it does to this partly filled shell there needn't hold in HSE06.", "The remaining notes are on the crystal's structure and ground state.", "The crystal lies 27 meV per atom above another structure of this formula, one from the Materials Project in space group P2_1/m.", "The magnetic order is undecided, since the lowest states are too close to rank with confidence.", "The gap depends on the order: in r²SCAN and on the same k-points, another state, with opposed spins and no net moment, has a gap that is 0.14 eV wider."]}, "run_times": {"this_property": ["HSE06 single point with band energies (16 atoms, 36 k-points, bands at 5 k-points, spin-polarised): 9.2 min on 16 vCPUs (Intel Xeon)."]}}